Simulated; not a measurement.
{"formula": "NaCl", "space_group": "Fm-3m", "property": "the elastic constants, and the bulk, shear and Young's moduli, in a hybrid", "method": {"name": "small strains in a hybrid, starting from the crystal as relaxed in B3LYP", "program": "dft", "run_in": "B3LYP", "as_run": ["The DFT code strained the relaxed crystal in B3LYP. Its stresses are corrected for a coarse k-mesh by runs of r²SCAN."], "in_general": "The crystal is strained slightly along each independent direction, in the hybrid that relaxed it and its own magnetic order. Each cell's atoms are relaxed on a coarse k-mesh, and r²SCAN's change of stress on a fine one corrects for that, except in a magnetic or correlated insulator, or where a strain nearly closes r²SCAN's gap. The moduli are Hill's means at 0 K. The DFT code relaxes the crystal and each strained cell's atoms, and gives the stresses. Our own scripts combine them and fit the constants."}, "notes": ["The DFT code strained the relaxed crystal in B3LYP. Its stresses are corrected for a coarse k-mesh by runs of r²SCAN."], "values": {"bulk_modulus_in_GPa": 24, "shear_modulus_in_GPa": 15, "Young's_modulus_in_GPa": 37}, "structure": {"cell": {"a": 5.696}, "sites": [["Na", "4a", 0, 0, 0], ["Cl", "4b", 0.5, 0.5, 0.5]], "relaxed_in": "B3LYP", "starting_structure": "a measured one from the Crystallography Open Database"}, "notes_on_the_results": {"notes": ["Elastic constants in GPa (atoms relaxed under strains of about 1%): C₁₁ = 46.8, C₁₂ = 12.7, C₄₄ = 13.4.", "A polycrystal, by Hill's mean: bulk modulus 24.1 GPa, shear modulus 14.7 GPa, Young's modulus 36.7 GPa, Poisson's ratio 0.25.", "Held at the hybrid's lattice and not its own, and with its atoms relaxed, r²SCAN gives a bulk modulus of 22.0 GPa and a shear modulus of 15.1 GPa."]}, "run_times": {"this_calculation": ["r²SCAN relaxation in a fixed cell for the elastic constants, 3 runs (2 atoms, 7×7×7 k-mesh, 1 step): 2 s each on 4 vCPUs (AMD EPYC), summing to 6 s.", "B3LYP relaxation in a fixed cell for the elastic constants, 2 runs (2 atoms, 4×4×4 k-mesh, 1 step): 2 to 3 s each on 16 vCPUs (AMD EPYC).", "r²SCAN single point for the elastic constants, 4 runs (2 atoms): from 1 s (4×4×4 k-mesh) to 1 s (7×7×7 k-mesh) on 4 vCPUs (AMD EPYC), summing to 4 s.", "Together these used 2.0 vCPU-minutes."]}}